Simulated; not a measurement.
{"formula": "Ge3(BF4)F5", "space_group": "P2_1/c", "property": "spin–orbit splittings at the band edges", "method": {"name": "r²SCAN with spin–orbit coupling", "program": "dft", "known_error": "In our tests on 11 semiconductors with no atom heavier than tellurium, r²SCAN's split-off energies were typically 5% under the measured ones (in Carrier and Wei, arXiv:cond-mat/0403409), while its gaps are usually too narrow, and its spin splittings have had only one test against measurement (Sakano et al., arXiv:1205.3005)."}, "notes": ["The bands, and so the gap, were made self-consistent with spin–orbit coupling, with no atom moved.", "The crystal has an inversion, which with time reversal keeps every level twofold, so no band's spins are split.", "Coordinates of k are in the reciprocal axes of the conventional cell.", "The remaining notes are on the crystal's structure and ground state.", "The gap of a halide in r²SCAN+rVV10 is typically 25 to 35% too narrow, by our tests."], "values": {"r²SCAN_gap_without_the_coupling_eV": 5.51, "r²SCAN_gap_with_the_coupling_eV": 5.5, "valence_top_at": "zone-boundary point k = (0.5, 0, 0)", "conduction_bottom_at": "near k = (0.04, 0, 0.29)", "valence_spin_splitting_meV": 0, "valence_spin_splitting_coefficient_α_eV_Å": 0, "conduction_spin_splitting_meV": 0, "conduction_spin_splitting_coefficient_α_eV_Å": 0}, "structure": {"cell": {"a": 9.659, "b": 7.467, "c": 10.111, "beta": 97.38}, "sites": [["Ge", "4e", 0.0756, 0.181, 0.1951], ["Ge", "4e", 0.1932, 0.6627, 0.0518], ["Ge", "4e", 0.3224, 0.0915, 0.9437], ["B", "4e", 0.4195, 0.5657, 0.8079], ["F", "4e", 0.0239, 0.6297, 0.9041], ["F", "4e", 0.0666, 0.753, 0.1611], ["F", "4e", 0.1836, 0.1265, 0.7824], ["F", "4e", 0.1815, 0.6029, 0.4644], ["F", "4e", 0.2119, 0.2689, 0.5396], ["F", "4e", 0.3427, 0.0794, 0.3509], ["F", "4e", 0.3568, 0.6113, 0.6767], ["F", "4e", 0.4092, 0.7118, 0.892], ["F", "4e", 0.4433, 0.0183, 0.6962]], "relaxed_in": "r²SCAN+rVV10", "starting_structure": "a guess, made by putting other elements into another crystal's structure, and relaxing or resizing it with learned potentials"}, "ground_state": {"method": "r²SCAN+rVV10", "program": "dft", "energy_above_hull_meV_per_atom": 7, "magnetic_order": "none"}, "notes_on_the_results": {"notes": ["Without the coupling, neither edge is a threefold level that lies clear of the other bands, so no split-off energy is given."]}, "run_times": {"this_property": ["r²SCAN single point, 2 runs (52 atoms): 10 s (18 k-points) and 17 s (54 k-points) on 16 vCPUs (AMD EPYC).", "r²SCAN single point with band energies, 3 runs (52 atoms, 18 k-points): from 22 s (bands at 29 k-points) to 27 s (bands at 46 k-points) on 16 vCPUs (AMD EPYC), summing to 74 s.", "r²SCAN+SOC single point with band energies (52 atoms, 18 k-points, with a search for the band edges over many further k-points): 57 s on 16 vCPUs (AMD EPYC).", "Together these used 42 vCPU-minutes."]}}